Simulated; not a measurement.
{"formula": "Bi2CdTcO6", "space_group": "R3", "property": "effective masses", "method": {"name": "r²SCAN without spin–orbit coupling or phonons, as the bare bands' conductivity masses, averaged over each edge's carriers at 300 K", "program": "The DFT code and BoltzTraP2 26.3.1", "known_error": "We have no test on magnets or on bands as narrow as its holes', whose masses depend strongly on the functional, and whose real carriers often hop as small polarons."}, "notes": ["A carrier's mass is the harmonic mean over directions.", "The distance to the next band is the least at one k-point, among the states within 0.1 eV of the edge.", "The masses are averaged over magnetic domains.", "Spin–orbit coupling on its heavy atoms can change the masses markedly.", "The moments are held in their order, which a real crystal may have lost at 300 K. Another order, even of nearly the same energy, can halve or double a heavy mass.", "The remaining notes are on the crystal's structure and ground state.", "With spin–orbit coupling a gap in r²SCAN is usually too narrow, so it needn't be nearer the real one than the gap without.", "r²SCAN can choose the wrong magnetic order, or give one to a crystal that really has none."], "caution": "The crystal's structure or ground state is in some doubt; see the notes after the results.", "values": {"electron_mass_mₑ": 0.78, "electron_masses_by_direction_mₑ": {"in the ab plane": 0.88, "along c": 0.63}, "electron_density_of_states_mass_mₑ": 0.86, "effective_density_of_conduction_states_at_300_K_per_cm3": 2e+19, "distance_to_the_next_conduction_band_of_its_spin_eV": 0.03, "hole_mass_mₑ": 5.1, "hole_masses_by_direction_mₑ": {"in the ab plane": 4.8, "along c": 5.8}, "hole_density_of_states_mass_mₑ": 5.0, "effective_density_of_valence_states_at_300_K_per_cm3": 2.8e+20, "distance_to_the_next_valence_band_of_its_spin_eV": 0.14}, "structure": {"cell": {"a": 5.817, "c": 14.337}, "sites": [["Bi", "3a", 0, 0, 0], ["Bi", "3a", 0, 0, 0.4938], ["Cd", "3a", 0, 0, 0.2244], ["Tc", "3a", 0, 0, 0.708], ["O", "9b", 0.0776, 0.339, 0.7745], ["O", "9b", 0.0909, 0.7033, 0.2811]], "relaxed_in": "r²SCAN", "starting_structure": "a calculated one from the Alexandria database"}, "ground_state": {"method": "r²SCAN", "program": "dft", "energy_above_hull_meV_per_atom": 40, "magnetic_order": "antiferromagnetic"}, "notes_on_the_results": {"notes": ["The magnetic cell is twice as large as the crystal's primitive cell. That folds the bands, so the next band can be the same one, brought from another wavevector.", "The remaining notes are on the crystal's structure and ground state.", "Without a U, the gap in r²SCAN of a compound with moments on an open d shell can be several times too narrow."]}, "run_times": {"this_property": ["r²SCAN single point with band energies, 5 runs (20 atoms, 162 k-points, spin-polarised): from 1.8 min (bands at 98 k-points) to 3.5 min (bands at 320 k-points) on 16 vCPUs (Intel Xeon), summing to 14 min.", "BoltzTraP2, band interpolation and Boltzmann transport (20 atoms, 10 bands, 624 irreducible k-points): 7 s on 4 vCPUs (AMD EPYC).", "Together these used 3.8 vCPU-hours."]}}